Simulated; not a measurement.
{"formula": "Ta2AlC", "space_group": "P6_3/mmc", "property": "the optical frequencies, with the atoms that move in each", "method": {"name": "lattice dynamics at Γ, starting from the crystal as relaxed in r²SCAN+D4", "program": "our DFT code", "run_in": "r²SCAN+D4", "as_run": ["Our DFT code calculated the vibrations at Γ from displacements in r²SCAN+D4, for the relaxed crystal."], "in_general": "The harmonic frequencies at the zone centre of the primitive cell are calculated in the ground state's own method and magnetic order, for a metal or an insulator. They leave out the longitudinal shift, anharmonicity and the rest of the zone, so they can't show that a crystal is stable. Against 15 or more crystals' measurements, r²SCAN's and HSE06's highest frequency was typically 2 or 3% off, more if soft. Our DFT code gives the force constants, or VASP the forces on displaced atoms, from which our own scripts take them. The scripts impose the crystal's symmetry and the acoustic sum rule, and find the modes."}, "notes": ["Our DFT code calculated the vibrations at Γ from displacements in r²SCAN+D4, for the relaxed crystal."], "structure": {"cell": {"a": 3.07, "c": 13.907}, "sites": [["Ta", "4f", "1/3", "2/3", 0.5906], ["Al", "2c", "1/3", "2/3", 0.25], ["C", "2a", 0, 0, 0]], "relaxed_in": "r²SCAN+D4", "starting_structure": "a calculated one from the Materials Project"}, "values": {"lowest_optical_vibration_at_Γ_in_cm⁻¹": 66, "highest_vibration_at_Γ_without_the_longitudinal_shift_in_cm⁻¹": 670}, "notes_on_the_results": {"notes": ["Optical vibrations at Γ in cm⁻¹, each with the element that has the largest share of its kinetic energy: 66 (×2, 97% Ta), 98 (97% Ta), 115 (×2, 89% Ta), 133 (×2, 100% Ta), 173 (94% Ta), 194 (×2, 93% Al), 195 (×2, 89% Al), 201 (100% Ta), 349 (94% Al), 361 (93% Al), 639 (97% C), 640 (97% C), 669 (×2, 97% C), 670 (×2, 97% C).", "Each element's frequency in cm⁻¹, if one of its atoms moved in every primitive cell, all in step, with the other atoms held, as a root mean square over sites and directions: Ta 145, Al 251 and C 650. That leaves out the forces between an atom and its own copies, the nearest 3.1 Å away, so an atom that moved alone could be far faster. The root mean square of all the frequencies at Γ, with the three acoustic ones as zero, is 363 cm⁻¹."]}, "run_times": {"this_calculation": ["Our DFT code, r²SCAN+D4 finite-difference Γ-point phonons with their ground state (8 atoms, 1,024 k-points): 32 s on 16 vCPUs (AMD EPYC)."]}}